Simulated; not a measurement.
{"formula": "Rb4Ce3InS8", "space_group": "R-3m", "property": "relaxed structure and formation energy", "method": {"name": "r²SCAN+rVV10", "program": "dft", "known_error": "On compounds with a large volume per atom in our tests, it missed measured formation enthalpies by 0.06 eV per atom and volumes by 1.7% on average. Its competing phases and elements may have used any of our builds. Put on one zero, their energies agreed within 0.13 meV per atom in nine of ten, but about one magnetic run in fifty ended in another state."}, "notes": ["A learned potential took the relaxation's first steps, and DFT finished it. No distortion of lower symmetry was looked for, except any that an order of spins or orbitals brings, so the crystal may be unstable against one.", "The hull is built from a list of measured and predicted phases of these elements, in the same method. Most of those were relaxed by a learned potential and then loosely by DFT, which in a few left the potential's cell as it was.", "The states at the Fermi level are averaged over about 0.1 eV.", "A label such as Rb1 counts that element's sites, in the structure's order.", "The formation energy is relative to bcc Rb, fcc Ce, fcc In and orthorhombic S₈.", "Our list of phases has no other structure of this formula, so none was compared.", "r²SCAN leaves the 4f electron of trivalent Ce at the Fermi level, which can make an insulator a metal. A partly filled 4f shell has several states in r²SCAN, and a calculation can end in one that is up to 0.1 eV per atom above the lowest.", "r²SCAN+rVV10 can give a metal moments that are too large, or that the real one lacks, and can choose the wrong order.", "The moment on Ce is the spin alone, without the orbital moment, which opposes the spin and is usually larger."], "caution": "Some of these results are doubtful; see the notes after them.", "structure": {"cell": {"a": 8.316, "c": 22.867}, "sites": [["Rb", "3a", 0, 0, 0], ["Rb", "9e", 0.5, 0, 0], ["Ce", "9d", 0.5, 0, 0.5], ["In", "3b", 0, 0, 0.5], ["S", "6c", 0, 0, 0.2335], ["S", "18h", 0.1731, 0.8269, 0.1013]], "relaxed_in": "r²SCAN+rVV10", "before_relaxation": {"source": "a calculated one from the Alexandria database", "space_group": "R-3m", "cell": {"a": 8.454, "c": 22.867}, "sites": [["Rb", "3a", 0, 0, 0], ["Rb", "9e", 0.5, 0, 0], ["Ce", "9d", 0.5, 0, 0.5], ["In", "3b", 0, 0, 0.5], ["S", "6c", 0, 0, 0.2321], ["S", "18h", 0.164, 0.836, 0.1027]]}}, "values": {"formation_energy_eV_per_atom": -1.84, "energy_above_hull_meV_per_atom": 50, "cohesive_energy_eV_per_atom": 4.57, "band_gap_eV": 0.0, "states_at_fermi_level_per_eV_per_atom": 0.31, "unenhanced_sommerfeld_coefficient_mJ_per_K2_per_mol_of_atoms": 0.73, "density_g_per_cm3": 4.12, "volume_Å3_per_atom": 28.53, "magnetic_order": "ferromagnetic", "kind_of_order_is_decided_in_this_method": false, "net_moment_μB_per_formula_unit": 2.9, "dimensions_of_bonding": 3, "is_polar": false, "nearest_neighbours_Å": {"In–S": 2.75, "Ce–S": 2.85, "Rb–S": 3.3}, "neighbours": {"Rb1": "6 S at 3.40 Å [RbS₆ octahedron, angles 79 to 101°]", "Rb2": "6 S (4 at 3.30 and 2 at 3.31 Å) [RbS₆ octahedron, angles 74 to 106°]", "Ce": "6 S (2 at 2.85 and 4 at 2.87 Å) [CeS₆ octahedron, angles 82 to 98°]", "In": "6 S at 2.75 Å [InS₆ octahedron, angles 87 to 93°]", "S1": "3 Ce at 2.85 Å and 3 Rb at 3.31 Å", "S2": "1 In at 2.75 Å, 2 Ce at 2.87 Å and 3 Rb (2 at 3.30 and 1 at 3.40 Å)"}, "lowest_mixture_of_other_formulas": [{"formula": "RbCeS2", "space_group": "R-3m", "share_of_atoms": 0.75, "formation_energy_eV_per_atom": -2.128, "structure_is_from": "the Materials Project"}, {"formula": "RbInS2", "space_group": "C2/c", "share_of_atoms": 0.25, "formation_energy_eV_per_atom": -1.177, "structure_is_from": "the Materials Project"}], "energy_above_that_mixture_meV_per_atom": 50}, "notes_on_the_results": {"notes": ["Another state ties with parallel spins, which are shown by convention.", "Through its 6 S, Ce shares edges with 4 Ce and 2 In. Through its 6 S, In shares edges with 6 Ce. That count leaves out Rb.", "The magnetic order is undecided, since the lowest states are too close to rank with confidence."]}, "run_times": {"relaxation_and_ground_state": ["The learned potential PET-MAD, first guess at the structure, which DFT may not use (16 atoms): 11 s on 4 vCPUs (Intel Xeon).", "r²SCAN+rVV10 single point, 2 runs (16 atoms): 22 s (100 k-points, light settings) and 38 s (25 k-points, spin-polarised) on 4 vCPUs (Intel Xeon).", "r²SCAN+rVV10 single point, 9 runs (spin-polarised): from 11 s (16 atoms, 100 k-points, light settings) to 2.2 min (16 atoms, 8×8×8 k-mesh) on 16 vCPUs, summing to 9.8 min.", "r²SCAN+rVV10 relaxation (16 atoms, 108 k-points, spin-polarised, 9 steps): 11 min on 16 vCPUs (Intel Xeon).", "r²SCAN+rVV10 single point with band energies (16 atoms, 8×8×8 k-mesh, bands at 65 k-points, spin-polarised): 95 s on 16 vCPUs (Intel Xeon).", "Together these used 6.1 vCPU-hours."]}}